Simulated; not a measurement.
{"formula": "NaLiF2", "space_group": "R-3m", "property": "orbital make-up of the electronic states", "method": {"name": "r²SCAN, with Löwdin's projections of the states", "program": "our DFT code", "known_error": "In our tests on 61 crystals, our DFT code and VASP agreed within 0.05 eV on a centre and 1 point on a share nine times in ten, but another choice of orbitals often changes a share by 10 to 60% of itself, and typically moves a centre by 0.1 eV, or by 0.3 for an early metal's d and 0.7 for a metal's p."}, "notes": ["Our DFT code projects the states on free atoms' orbitals, made orthogonal by Löwdin's method, and our own script averages over energy, so counts and shares are approximate.", "A shell's centre is the mean energy of the middle 80% of its filled states, over all its element's atoms, and its marks are the means around their 10% and 90% points. Its count includes its share of the bonds, so a formally empty shell has one too.", "What a shell has below the lowest energy that is counted, as in the 2s bands of N, O and F, is left out, so its count can be short.", "Energies are from the valence-band top, and states are counted down to −12 eV. A shell may have gaps between its marks, so its centre is a mean and needn't be a level. Weight in a distant band can pull a mark far out, and the centre too.", "The shares of the highest filled and the lowest empty state are means over any states that are degenerate with them. Those within 0.3 eV can differ, since a flatter band nearby can outweigh that state.", "The remaining notes are on the crystal's structure and ground state.", "The gap of a halide in r²SCAN is typically 25 to 35% too narrow, by our tests."], "caution": "Some of these results are doubtful; see the notes after them.", "values": {"filled_shells": {"F 2p": {"electrons_per_atom": 5.8, "centre_eV": -0.84, "lower_mark_eV": -1.8, "upper_mark_eV": -0.2}}, "shares_within_0.3_eV_of_the_valence_band_top_percent": {"F 2p": 99, "the rest": 1}, "shares_within_0.3_eV_of_the_conduction_band_bottom_percent": {"F 2p": 2, "the rest": 98}, "shares_of_the_highest_filled_state_percent": {"F 2p": 99, "the rest": 1}, "shares_of_the_lowest_empty_state_percent": {"F 2p": 1, "the rest": 99}}, "structure": {"cell": {"a": 3.033, "c": 15.074}, "sites": [["Na", "3a", 0, 0, 0], ["Li", "3b", 0, 0, 0.5], ["F", "6c", 0, 0, 0.2409]], "relaxed_in": "r²SCAN", "starting_structure": "a calculated one from the Alexandria database"}, "ground_state": {"method": "r²SCAN", "program": "our DFT code", "energy_above_hull_meV_per_atom": 42, "magnetic_order": "none"}, "notes_on_the_results": {"notes": ["The rest of the states lies in shells that aren't named, such as most elements' outer s, or in no orbital, as between the atoms. At the conduction-band bottom it is so large that the named shells are a poor description. Most metals' empty p shells aren't projected on, so their neighbours' counts and shares take in part of that weight."]}, "run_times": {"this_property": ["Our DFT code, r²SCAN single point with density of states (4 atoms, 10×10×10 k-mesh, 21×21×21 k-mesh for the density of states): 20 s on 4 vCPUs (Intel Xeon)."]}}